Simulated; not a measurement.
{"film": "RuAl", "face": "RuAl(100)", "precursor": "Ru(EtCp)2", "co_reactants": ["Al(CH3)3", "H2"], "abbreviations": {"EtCpH": "1-ethylcyclopentadiene, C7H10", "EtCp": "ethylcyclopentadienyl, C7H9"}, "about": "A calculated cycle of thermal atomic layer deposition (ALD), in growth on one face of the film itself, so it says nothing of nucleation on another material. Its values are calculated, and use a measurement only where they say so. The precursor and the process may never have been tried, and volatility wasn't calculated. * marks an adsorbed species, (g) a gas and (s) a solid. Formulas show which atoms are joined, and no multiple bonds.", "caveat": "In rev-vdW-DF2's tests of this slab with Cl, CO and an adatom, a finer k-mesh than the energies' moved an energy of adsorption by up to 0.02 eV (0.9%), a wider cell (where the site was the same) by 0.02 eV (0.9%), and more held layers by 0.02 eV (1.2%), where the percentages are of those energies' mean size.", "series": ["Thermal ALD on RuAl(100) with Al(CH3)3 and then H2, in which the metal's precursor changes", "Thermal ALD on RuAl(100) from Ru(EtCp)2, in which the co-reactant changes", "Thermal ALD from Ru(EtCp)2 and Al(CH3)3 and then H2, in which the film or its face changes"], "conditions": "Ru(EtCp)2 at 10 Pa for 2 s, then Al(CH3)3 at 100 Pa for 10 s, then H2 at 100 Pa for 10 s, each followed by 5 s in vacuum. Single Al(CH3)3 units are in equilibrium with larger molecules, which are taken to land as such units with no barrier.", "method": {"slab": "The slab was cut from the crystal at rev-vdW-DF2's lattice (a = 2.993 Å), and is 8.8 Å thick, with its lowest 57% of atoms held and Al outermost. In rev-vdW-DF2 it had the lowest surface energy of 8 endings of 5 low-index faces that aren't polar, each in its smallest cell, at chemical potentials midway between those of the film's equilibria with its two neighbouring solids.", "dft": "Plane-wave PAW DFT in our DFT code. Each adsorbed fragment and each step was calculated alone on a slab about 11 to 14 Å wide. Learned potentials proposed poses and paths, and rev-vdW-DF2 gave the structures and the adsorbates' harmonic vibrations. r²SCAN+rVV10, optB88-vdW and RPBE are single points on those. optB88-vdW is close kin to rev-vdW-DF2, so their agreement shows little. RPBE has no dispersion, and can leave a molecule unbound on those structures, which acts as a false barrier to its landing, so its kinetics means little for bulky precursors.", "network": "The steps were listed by rule: the loss of each ligand, the scissions of small fragments, chosen transfers of H and of ligands, and the ways to volatile products. A step outside that list may be faster. A metal complex or silane that any of our cycles doses is taken only in the pose in which it lands, even where a step makes it on the face. Some have a form that is lower by 0.2 to about 2 eV, so such a step can be far too slow. A larger ligand breaks down only by the one or two routes that a rough search with the learned potential PET-MAD found easiest, and takes H in one order. That choice matters: for one Ru precursor, adding other cycles' carbon fragments cut the growth 7 to 600 times, and the precursor's own deposition thousands of times. The co-reactant by itself runs on all this cycle's steps, which depend on the precursor's ligands, so its own deposit, and whether growth counts as self-limited, can differ greatly between cycles on one face.", "rates": "Harmonic transition-state theory, on the adsorbates' own modes less a saddle's lowest, with those under 50 cm⁻¹ raised to that, and ideal gases with their full entropy. There's no tunnelling, and equivalent paths count once. Diffusion and a molecule's landing in its adsorbed state are assumed to have no barrier. An atom joins or leaves a solid, with no barrier, as a bare adatom. On a flat face a lone one usually lies well above the solid, so the last ligand may leave more easily at a real step or island. A metal atom can also do so with one of the face's O, as at a kink, and in a further run with one halogen. Either can give etching, which may or may not be real. Where DFT's layers of a compound film's own elements, or of Al or Zn, gather into islands, atoms also pass straight between those and the solids, which can speed etching as well as growth, though a step's values are a lone adatom's. Other atoms first have to leave theirs.", "simulation": "Our own mean-field rate equations, with 15 sites a nm² and nothing fitted to measurements, ran from the clean face for up to 100 cycles. Residues can go on building up for thousands, so even a growth that isn't marked as still changing may later fall, or stop. By-products never return, one with a metal, Si or B but no C or H leaves no faster than its vapour pressure in that functional allows (where it isn't also a reactant, and the calculated solids and 100 Pa of O2 can make it up; RPBE's is often many powers of ten above the others', and can give false etching), and the face keeps its structure. In a cycle, residues stay on top and block the face, and a solid that their chemical potentials favour is only noted. The precursor was also run by itself, on the steps that all its cycles on this face share, and once more with its metal's carbides, nitrides, oxides and phosphides free to grow and one atomic layer of the film within reach. Any carbon of its own can also become graphite, with no barrier, in a third such run, and in no other. In those three its own O, and its N except on a nitride, are crowded as its other fragments are. No other solid has a surface of its own, so the model can miss the growth of an oxide that ends a real window. The cycles ended sooner only where they repeated exactly, or were very slow to integrate. Any others are marked as still changing if their deposit varied by over 5% plus 0.005 atoms a nm² in the last 30, unless they swing. A swing's mean can depend on the time steps. The metal and each calculated compound of the film's two elements can grow, with no barrier to nucleation or to mixing, though a bare metal atom reaches a compound only through its pure solid, and one atomic layer of the earlier film can react in each cycle, or in the whole of a reactant's run by itself. Many windows rest on that depth. Bare foreign adatoms that are under 1e-20 a site name no solid, unless the face also holds islands of them, or bare carbon chains.", "crowding": "A fragment's binding weakens as in DFT's layers of it, or of one with the same two or more atoms other than H, and steeply beyond the densest, which a small cell can make too sharp for a large ligand. Any other, and NH3, is raised by the layer's spreading pressure times its van der Waals footprint, and if it's volatile by at most its binding. Any attraction in DFT's layers is left out, unless single atoms gather into islands. A gas with a calculated vapour pressure counts as volatile above 1e-4 Pa, a sharp switch that can itself start or stop the growth. Only this cycle's own layers lend their curves, so another cycle on this face may crowd the same fragment differently. A molecule that may lie on top of the layer takes almost no room, so one that evaporates slowly can pile up past a layer. A metal complex's saddle is raised as its reactants are, and any other by the mean of its two sides. There are no hydrogen bonds between unlike species, so NH3 and H2O are hindered too much. In 5678 of our rev-vdW-DF2 calculations of a fragment or a saddle in a layer of another, made after this rule was chosen, the mean rise was 0.52 eV, and 0.80 eV by this rule, whose mean error was 0.50 eV (77% of the rises' mean size). 40% of those layers were of O, CO, Cl or F, and 75% on pure metals. A full layer can jam, since a step's products need their whole size in it, which can give a false lack of growth. Growth can be very sensitive to those sizes: making one residue 7% smaller cut one cycle's a hundredfold, and giving fragments that differ only in H their own sizes, in place of one, moved some onsets by over 200 K, in several functionals alike. The model also assumes that H crowds only H, that bare metal atoms crowd only each other, that a co-reactant's own O, N, halogen, Si, B, Al or Zn species crowd only each other (but for O beside a halide or oxide precursor), and that all the rest crowd each other. In DFT's layers those groups do crowd each other. The assumption stands in for a real layer's defects and for reactions on top of it, so the groups' amounts can add up to more than a real face holds. One further run has a single group. Where a layer was calculated in two cells, and its lone fragment binds more strongly in the wider one than in the narrower, that gain is left out, as is any smaller repulsion."}, "checks_against_measurements": ["This model missed our pass mark against published processes (70% of each outcome right, and temperatures within 50 K, better than guessing their median and 75% in order). So did an earlier version, whose cases guided its changes. It ran at its own doses, on flat faces, and is fitted to no case, but wasn't built blind to any. Growth counted, self-limited or not, at any temperature that the paper tried, unless one foreign solid stayed favoured. The figures are rev-vdW-DF2's. Its new cases are too few for a pass. Of 6 processes that grew the metal, it grew it in 3, but all of those are just old cases with one more dose. In 6 that grew an oxide or a nitride, it grew no metal, but nothing else either. For 7 precursors, its temperatures of decomposition were a mean 219 K from the published ones (42% of the absolute temperature; +162 K with its sign), or 120 K (23%; +40 K) if their carbon can become graphite, against 85 K for guessing their median. Many of the published ones are only upper bounds, and one is disputed. On the old cases, which are no test of the changes, it grew the metal in 19 of the 24 that did (RPBE in 4, and rev-vdW-DF2 in 2 if every adsorbate crowds every other), and wrongly in 3 of the 11 that didn't. It was off by 78 K (16%; +58 K) in 18 lowest reported temperatures of growth, against 47 K for guessing, and by 267 K (50%; +255 K) in 8 of decomposition, or 126 K (24%; +37 K) with graphite, against 86 K. Temperatures outside 50 to 650 °C count as those ends, and without graphite 9 of the 15 precursors didn't decompose below 650 °C. Most of the processes that grew the metal burn the ligands of Ru, Rh or Ir, and none confirms the model's growth from a chloride, or of a silicide or an aluminide.", "Against the tabulated enthalpies of 26 whole reactions of 12 precursors (halides, carbonyls and RuO₄), for each molecule of precursor, the mean absolute error was 1.57 eV (47% of the mean size) in rev-vdW-DF2, 1.59 (47%) in r²SCAN+rVV10, 1.94 (57%) in optB88-vdW and 1.76 (52%) in RPBE. Every one was too far uphill in every method, so the methods' spread doesn't show this error. VASP repeated three of them in all but RPBE, and was a further 0.05 to 0.36 eV uphill (2% to 13% of the error). In rev-vdW-DF2, 93 differences between them of over 0.3 eV (5.1 on average) were 15% off, and 95% had the right sign. So rev-vdW-DF2 missed our pass mark (0.5 eV and 15%). For 3 that burn two precursors' ligands, the mean absolute error was 5.53 eV (8.9% of the mean size) in rev-vdW-DF2, 4.46 (7.1%) in r²SCAN+rVV10, 5.67 (9.1%) in optB88-vdW and 4.88 (7.8%) in RPBE. So rev-vdW-DF2 missed our pass mark (the same).", "Against 15 barriers of small molecules on Ru, Rh, Ir and NiAl, derived from measurements (three are those of functionals that match molecular beams, one of them RPBE), the mean absolute error was 0.41 eV (46% of the mean size) in rev-vdW-DF2, 0.50 (55%) in r²SCAN+rVV10, 0.35 (39%) in optB88-vdW and 0.16 (18%) in RPBE. On average rev-vdW-DF2 put the 7 from the gas 0.56 eV (77%) too low, the 5 splittings on the surface 0.29 eV (31%) too low and the 3 recombinations 0.28 eV (22%) too high. In rev-vdW-DF2, 29 differences between them of over 0.2 eV (0.87 on average) were 58% off, and 86% had the right sign. So rev-vdW-DF2 missed our pass mark (0.2 eV and 25%, with differences under 50% off and 85% right in sign). RPBE met it. Trends between faces are barely tested. No measured case had a halogen, a precursor or a large ligand, or was on Mo or a silicide.", "Against 9 binding energies of H, O and small molecules on Ru, Rh and Ir, derived from measurements, the mean absolute error was 0.33 eV (29% of the mean size) in rev-vdW-DF2, 0.49 (43%) in r²SCAN+rVV10, 0.33 (29%) in optB88-vdW and 0.29 (25%) in RPBE. In rev-vdW-DF2, all of them were too strong. RPBE's error is mostly that of NH₃ and two alkanes, which it binds too weakly or not at all. In rev-vdW-DF2, 7 differences between them of over 0.2 eV (0.61 on average) were 25% off, and 100% had the right sign. So rev-vdW-DF2 missed our pass mark (0.2 eV and 25%, with differences under 50% off and 85% right in sign). Trends between faces are barely tested. No measured case had a halogen, a precursor or a large ligand, or was on Mo or a compound."], "this_network": {"fragments": 59, "steps": {"with a saddle": 76, "with no saddle on their lowest proposed path": 1, "with an estimated top": 2, "left out for want of a value": 1}, "layers": 10, "left_out": ["Ru(EtCp)2* → Ru(EtCp)* + (EtCp)*"]}, "how_steps_are_given": "Each functional's list is the reaction energy and the barrier (electronic, in eV), and log10 of the rate constant per second at 200, 300 and 400 °C. All are for the bare face, and count from reactants that lie apart, so crowding changes them. A rate is the constant times each reactant's coverage, and a landing's is for one site at its dose's pressure. The bonds and the prefactor are rev-vdW-DF2's, and the prefactor goes with the electronic barrier at 300 °C. The lists of fastest steps rank only scissions, chosen transfers and desorption, and not additions or most other reverse steps, which may be faster.", "cycle": {"simulation": "rev-vdW-DF2's at 400 °C", "outcome": "the cycles deposit an excess of the co-reactant's metal, with solid C favoured; the co-reactant by itself, from the clean face, goes on depositing its own metal", "route": "A closed route for one unit of film, which doesn't run at any useful rate. It's pieced together from the commonest steps in any of that simulation's cycles, with a preference for taking up a co-reactant and for ordinary by-products. On balance this route takes up no H2. It builds more of a large ligand than it takes up, by running that ligand's breakdown backwards. That is unlikely to be real, as the listed steps can make few other large molecules.", "net": {"reaction": "Ru(EtCp)2(g) + Al(CH3)3(g) → RuAl(s) + 2.12 cyclo[C(CHCH3)CHCHCHCH](g) + 7/10 H2(g) + 2.16 CH4(g)", "electronic energy, and free energy at 200, 300 and 400 °C with each gas at 1 bar, in eV": {"rev-vdW-DF2": [0.16, -1.94, -2.33, -2.71], "r²SCAN+rVV10": [0.38, -1.72, -2.11, -2.49], "optB88-vdW": [0.18, -1.92, -2.31, -2.69], "RPBE": [-0.22, -2.32, -2.71, -3.09]}, "agreement": "The functionals agree on the sign at 300 °C, where they differ by up to 0.60 eV, or 25% of its mean size.", "by_other_methods": {"about": "Enthalpy at 298 K, partly from measurement. The gases and the solid's free atoms are in each method, in Gaussians, with rev-vdW-DF2's vibrations. The atoms condense by their elements' measured enthalpies of sublimation (CRC Handbook, 2000), and a compound forms from its elements in rev-vdW-DF2. It has no spin–orbit coupling, whose lowering of a heavy atom would put deposition further downhill. No rate or simulation uses it. Against the tabulated enthalpies of 12 reductions of gaseous halides and oxides by H₂, the mean absolute error was 0.46 eV (20% of the mean size) in ωB97M-V, 0.55 (23%) in ωB97M(2) and 0.35 (15%) in CCSD(T). So ωB97M-V missed our pass mark (0.5 eV and 15%). On the 26 reactions by which the slabs' methods were checked, the mean absolute error was 0.72 eV (21% of the mean size) in ωB97M-V, 0.85 (25%) in ωB97M(2) and 0.32 (9.4%) in CCSD(T). On the 3 that burn ligands, the mean absolute error was 1.68 eV (2.7% of the mean size) in ωB97M-V, 1.68 (2.7%) in ωB97M(2) and 0.32 (2.1%) in CCSD(T) (on the 1 that gave a value). No scored case had Rh or Ir.", "enthalpy_at_25_°C_eV": {"CCSD(T)": 0.66, "ωB97M-V": 0.55, "ωB97M(2)": 1.19}}}, "doses": [{"dose": "Ru(EtCp)2", "sum": "Al(s) + Ru(EtCp)2(g) → RuAl(s) + 2 cyclo[C(CHC)CCCHCH]* + 6 H2(g)", "steps": [{"step": "Ru(EtCp)2(g) → Ru(EtCp)2*", "rev-vdW-DF2": [-0.75, 0.0, 3.7, 3.6, 3.6], "r²SCAN+rVV10": [-0.79, 0.0, 3.7, 3.6, 3.6], "optB88-vdW": [-0.88, 0.0, 3.7, 3.6, 3.6], "RPBE": [0.29, 0.29, -4.5, -3.7, -3.2]}, {"step": "Ru(EtCp)2* → Ru(cyclo[C(CHCH3)CHCHCHCH])(EtCp)* + H*", "rev-vdW-DF2": [-0.96, 1.18, 1.5, 3.5, 4.8], "r²SCAN+rVV10": [-0.6, 1.23, 1.1, 3.1, 4.5], "optB88-vdW": [-1.05, 1.27, 0.6, 2.7, 4.2], "RPBE": [-0.08, 1.53, -2.2, 0.4, 2.2], "bonds_at_the_saddle": "C–H 1.54 Å", "log10_prefactor": 13.9}, {"step": "Ru(cyclo[C(CHCH3)CHCHCHCH])(EtCp)* → Ru(EtCp)* + cyclo[C(CHCH3)CHCHCHCH]*", "rev-vdW-DF2": [-1.21, 0.12, 11.4, 11.6, 11.7], "r²SCAN+rVV10": [-1.1, 0.21, 10.4, 10.8, 11.1], "optB88-vdW": [-1.26, 0.08, 11.8, 11.9, 12.0], "RPBE": [-1.49, 0.02, 12.4, 12.4, 12.5], "bonds_at_the_saddle": "Ru–C 3.07 Å", "log10_prefactor": 12.6}, {"step": "Ru(EtCp)* → Ru(cyclo[C(CHCH3)CHCHCHCH])* + H*", "rev-vdW-DF2": [0.64, 1.23, 1.4, 3.4, 4.8], "r²SCAN+rVV10": [0.91, 1.41, -0.5, 1.8, 3.5], "optB88-vdW": [0.56, 1.18, 1.9, 3.8, 5.2], "RPBE": [0.78, 1.3, 0.6, 2.8, 4.3], "bonds_at_the_saddle": "C–H 1.89 Å", "log10_prefactor": 14.2}, {"step": "Ru(cyclo[C(CHCH3)CHCHCHCH])* → Ru* + cyclo[C(CHCH3)CHCHCHCH]*", "note": "Its top is the highest of several saddles.", "rev-vdW-DF2": [0.58, 1.15, 1.3, 3.4, 4.8], "r²SCAN+rVV10": [0.78, 1.31, -0.4, 2.0, 3.7], "optB88-vdW": [0.46, 1.05, 2.4, 4.3, 5.6], "RPBE": [0.53, 1.2, 0.8, 2.9, 4.5], "bonds_at_the_saddle": "Ru–C 2.34 Å", "log10_prefactor": 13.5}, {"step": "cyclo[C(CHCH3)CHCHCHCH]* → cyclo[C(CHCH2)CHCHCHCH]* + H*", "times": "2", "rev-vdW-DF2": [0.49, 1.31, 0.6, 2.8, 4.4], "r²SCAN+rVV10": [0.76, 1.45, -0.8, 1.6, 3.4], "optB88-vdW": [0.41, 1.27, 1.0, 3.2, 4.7], "RPBE": [0.48, 1.29, 0.9, 3.0, 4.6], "bonds_at_the_saddle": "C–H 1.92 Å", "log10_prefactor": 14.4}, {"step": "cyclo[C(CHCH2)CHCHCHCH]* → cyclo[C(CHCH)CHCHCHCH]* + H*", "times": "2", "rev-vdW-DF2": [0.7, 1.33, 0.7, 2.9, 4.5], "r²SCAN+rVV10": [0.77, 1.25, 1.6, 3.7, 5.1], "optB88-vdW": [0.63, 1.42, -0.3, 2.1, 3.8], "RPBE": [0.6, 1.48, -0.9, 1.6, 3.4], "bonds_at_the_saddle": "C–H 1.59 Å", "log10_prefactor": 14.6}, {"step": "cyclo[C(CHCH)CHCHCHCH]* → cyclo[C(CHC)CHCHCHCH]* + H*", "times": "2", "rev-vdW-DF2": [0.78, 1.01, 3.5, 5.1, 6.3], "r²SCAN+rVV10": [0.87, 1.06, 3.0, 4.7, 5.9], "optB88-vdW": [0.79, 1.07, 2.8, 4.6, 5.8], "RPBE": [0.91, 1.23, 1.1, 3.1, 4.5], "bonds_at_the_saddle": "C–H 1.82 Å", "log10_prefactor": 14.0}, {"step": "cyclo[C(CHC)CHCHCHCH]* → cyclo[C(CHC)CCHCHCH]* + H*", "times": "2", "rev-vdW-DF2": [0.42, 1.48, -2.3, 0.2, 2.0], "r²SCAN+rVV10": [0.62, 1.52, -2.7, -0.1, 1.8], "optB88-vdW": [0.33, 1.5, -2.5, 0.1, 1.9], "RPBE": [0.41, 1.41, -1.6, 0.9, 2.6], "bonds_at_the_saddle": "C–H 1.25 Å", "log10_prefactor": 13.3}, {"step": "cyclo[C(CHC)CCHCHCH]* → cyclo[C(CHC)CCCHCH]* + H*", "times": "2", "rev-vdW-DF2": [0.33, 1.53, -0.8, 1.8, 3.6], "r²SCAN+rVV10": [0.39, 1.42, 0.4, 2.8, 4.5], "optB88-vdW": [0.32, 1.73, -2.9, 0.1, 2.2], "RPBE": [0.44, 1.63, -1.8, 1.0, 2.9], "bonds_at_the_saddle": "C–H 1.56 Å", "log10_prefactor": 15.2}, {"step": "Al(s) → Al*", "reaction_energy_eV": {"rev-vdW-DF2": 0.77, "r²SCAN+rVV10": 1.05, "optB88-vdW": 0.68, "RPBE": 0.73}}, {"step": "2 H* → H2*", "times": "6", "rev-vdW-DF2": [0.34, 1.19, 0.7, 2.8, 4.3], "r²SCAN+rVV10": [0.15, 1.0, 2.8, 4.5, 5.8], "optB88-vdW": [0.44, 1.35, -1.0, 1.4, 3.2], "RPBE": [0.33, 1.31, -0.6, 1.8, 3.5], "bonds_at_the_saddle": "H–H 1.11 Å", "log10_prefactor": 13.3}, {"step": "H2* → H2(g)", "times": "6", "rev-vdW-DF2": [0.05, 0.05, 11.7, 11.7, 11.6], "r²SCAN+rVV10": [0.04, 0.04, 11.8, 11.7, 11.6], "optB88-vdW": [0.06, 0.06, 11.6, 11.6, 11.5], "RPBE": [-0.01, 0.0, 12.3, 12.1, 12.0], "log10_prefactor": 12.1}, {"step": "Ru* → Ru(s)", "reaction_energy_eV": {"rev-vdW-DF2": -1.54, "r²SCAN+rVV10": -1.83, "optB88-vdW": -1.37, "RPBE": -1.11}}, {"step": "Ru(s) + Al* → RuAl(s)", "reaction_energy_eV": {"rev-vdW-DF2": -2.03, "r²SCAN+rVV10": -2.45, "optB88-vdW": -1.98, "RPBE": -2.0}}]}, {"dose": "Al(CH3)3", "sum": "Al(CH3)3(g) → Al(s) + 0.12 cyclo[C(CHC)CCCHCH]* + 2.16 CH4(g)", "steps": [{"step": "Al(CH3)3(g) → Al(CH3)3*", "rev-vdW-DF2": [-1.49, 0.0, 5.0, 4.9, 4.9], "r²SCAN+rVV10": [-1.71, 0.0, 5.0, 4.9, 4.9], "optB88-vdW": [-1.47, 0.0, 5.0, 4.9, 4.9], "RPBE": [-0.55, 0.0, 4.2, 3.4, 2.9]}, {"step": "Al(CH3)3* → Al(CH3)2* + CH3*", "rev-vdW-DF2": [0.43, 0.95, 3.7, 5.4, 6.6], "r²SCAN+rVV10": [0.63, 1.13, 1.8, 3.8, 5.3], "optB88-vdW": [0.37, 0.91, 4.1, 5.8, 6.9], "RPBE": [0.24, 0.85, 4.7, 6.3, 7.3], "bonds_at_the_saddle": "Al–C 3.68 Å", "log10_prefactor": 13.7}, {"step": "Al(CH3)2* → Al(CH3)* + CH3*", "rev-vdW-DF2": [0.34, 0.6, 6.4, 7.4, 8.2], "r²SCAN+rVV10": [0.66, 0.93, 2.8, 4.5, 5.7], "optB88-vdW": [0.33, 0.55, 6.9, 7.9, 8.6], "RPBE": [0.27, 0.68, 5.5, 6.7, 7.6], "bonds_at_the_saddle": "Al–C 3.56 Å", "log10_prefactor": 12.7}, {"step": "Al(CH3)* → Al* + CH3*", "rev-vdW-DF2": [-0.21, 0.18, 10.7, 11.0, 11.3], "r²SCAN+rVV10": [-0.04, 0.4, 8.4, 9.1, 9.6], "optB88-vdW": [-0.28, 0.11, 11.5, 11.7, 11.8], "RPBE": [-0.32, 0.21, 10.4, 10.8, 11.1], "bonds_at_the_saddle": "Al–C 2.97 Å", "log10_prefactor": 12.7}, {"step": "CH3* → CH2* + H*", "times": "0.48", "rev-vdW-DF2": [0.78, 1.94, -7.1, -3.8, -1.4], "r²SCAN+rVV10": [1.02, 2.0, -7.7, -4.3, -1.8], "optB88-vdW": [0.7, 2.04, -8.2, -4.7, -2.2], "RPBE": [0.83, 2.09, -8.7, -5.1, -2.5], "bonds_at_the_saddle": "C–H 1.45 Å", "log10_prefactor": 13.3}, {"step": "CH2* → CH* + H*", "times": "0.48", "rev-vdW-DF2": [0.54, 1.45, -1.0, 1.5, 3.2], "r²SCAN+rVV10": [0.58, 1.44, -0.9, 1.5, 3.3], "optB88-vdW": [0.58, 1.54, -2.0, 0.7, 2.5], "RPBE": [0.6, 1.62, -2.8, 0.0, 2.0], "bonds_at_the_saddle": "C–H 1.90 Å", "log10_prefactor": 14.2}, {"step": "CH* → C* + H*", "times": "0.36", "rev-vdW-DF2": [0.53, 1.45, -1.7, 0.8, 2.7], "r²SCAN+rVV10": [0.76, 1.45, -1.7, 0.9, 2.7], "optB88-vdW": [0.42, 1.48, -2.0, 0.6, 2.5], "RPBE": [0.43, 1.62, -3.5, -0.6, 1.4], "bonds_at_the_saddle": "C–H 1.67 Å", "log10_prefactor": 13.6}, {"step": "CH3* + C* → CH3C*", "times": "0.36", "rev-vdW-DF2": [0.09, 1.34, -1.5, 1.0, 2.8], "r²SCAN+rVV10": [0.0, 1.31, -1.1, 1.3, 3.0], "optB88-vdW": [0.18, 1.43, -2.4, 0.2, 2.1], "RPBE": [0.3, 1.49, -3.0, -0.3, 1.7], "bonds_at_the_saddle": "C–C 2.23 Å", "log10_prefactor": 12.8}, {"step": "CH3C* → CH2C* + H*", "times": "0.36", "rev-vdW-DF2": [0.16, 0.7, 6.6, 7.7, 8.5], "r²SCAN+rVV10": [0.22, 0.78, 5.7, 6.9, 7.8], "optB88-vdW": [0.13, 0.68, 6.8, 7.9, 8.6], "RPBE": [0.19, 0.79, 5.6, 6.9, 7.8], "bonds_at_the_saddle": "C–H 1.85 Å", "log10_prefactor": 13.8}, {"step": "CH2C* → CHC* + H*", "times": "0.36", "rev-vdW-DF2": [0.17, 0.81, 5.5, 6.8, 7.7], "r²SCAN+rVV10": [0.38, 1.03, 3.2, 4.9, 6.1], "optB88-vdW": [0.09, 0.74, 6.3, 7.4, 8.2], "RPBE": [0.11, 0.81, 5.5, 6.8, 7.7], "bonds_at_the_saddle": "C–H 1.82 Å", "log10_prefactor": 13.9}, {"step": "CHC* → C2* + H*", "times": "0.12", "rev-vdW-DF2": [0.29, 0.69, 6.6, 7.7, 8.4], "r²SCAN+rVV10": [0.27, 0.68, 6.6, 7.7, 8.5], "optB88-vdW": [0.2, 0.64, 7.1, 8.1, 8.8], "RPBE": [0.33, 0.81, 5.3, 6.6, 7.5], "bonds_at_the_saddle": "C–H 1.88 Å", "log10_prefactor": 13.7}, {"step": "CHC* + CH* → CHCHC*", "times": "0.12", "rev-vdW-DF2": [-1.02, 0.69, 5.4, 6.7, 7.6], "r²SCAN+rVV10": [-1.02, 0.65, 5.8, 7.0, 7.9], "optB88-vdW": [-1.08, 0.78, 4.4, 5.9, 6.9], "RPBE": [-1.0, 0.82, 4.0, 5.5, 6.6], "bonds_at_the_saddle": "C–C 2.24 Å", "log10_prefactor": 12.8}, {"step": "CHCHC* + C2* → CCHCHCC*", "times": "0.12", "rev-vdW-DF2": [-0.59, 0.46, 7.6, 8.5, 9.1], "r²SCAN+rVV10": [-0.52, 0.48, 7.5, 8.4, 9.0], "optB88-vdW": [-0.49, 0.5, 7.3, 8.2, 8.9], "RPBE": [-0.46, 0.57, 6.5, 7.6, 8.3], "bonds_at_the_saddle": "C–C 2.45 Å", "log10_prefactor": 12.6}, {"step": "CCHCHCC* → cyclo[CCCCHCH]*", "times": "0.12", "rev-vdW-DF2": [-0.52, 1.01, 2.9, 4.7, 6.0], "r²SCAN+rVV10": [-0.55, 0.92, 3.8, 5.5, 6.7], "optB88-vdW": [-0.52, 1.1, 1.9, 3.9, 5.3], "RPBE": [-0.66, 0.99, 3.0, 4.8, 6.1], "bonds_at_the_saddle": "C–C 2.24 Å", "log10_prefactor": 13.6}, {"step": "cyclo[CCCCHCH]* + CHC* → cyclo[C(CHC)CCCHCH]*", "times": "0.12", "rev-vdW-DF2": [-1.17, 0.58, 6.2, 7.2, 8.0], "r²SCAN+rVV10": [-1.38, 0.6, 5.9, 7.0, 7.8], "optB88-vdW": [-1.08, 0.58, 6.1, 7.2, 7.9], "RPBE": [-1.0, 0.69, 5.0, 6.3, 7.1], "bonds_at_the_saddle": "C–C 2.37 Å", "log10_prefactor": 12.3}, {"step": "CH3* + H* → CH4*", "times": "2.16", "rev-vdW-DF2": [-0.03, 1.46, -2.7, -0.1, 1.9], "r²SCAN+rVV10": [-0.25, 1.28, -0.8, 1.5, 3.2], "optB88-vdW": [0.07, 1.63, -4.5, -1.5, 0.6], "RPBE": [-0.14, 1.6, -4.2, -1.3, 0.8], "bonds_at_the_saddle": "C–H 1.52 Å", "log10_prefactor": 12.8}, {"step": "CH4* → CH4(g)", "times": "2.16", "rev-vdW-DF2": [0.12, 0.12, 11.4, 11.5, 11.4], "r²SCAN+rVV10": [0.13, 0.13, 11.3, 11.4, 11.4], "optB88-vdW": [0.15, 0.15, 11.1, 11.2, 11.2], "RPBE": [-0.04, 0.0, 13.0, 12.8, 12.6], "log10_prefactor": 12.5}, {"step": "Al* → Al(s)", "reaction_energy_eV": {"rev-vdW-DF2": -0.77, "r²SCAN+rVV10": -1.05, "optB88-vdW": -0.68, "RPBE": -0.73}}]}, {"dose": "H2", "sum": "2.12 cyclo[C(CHC)CCCHCH]* + 53/10 H2(g) → 2.12 cyclo[C(CHCH3)CHCHCHCH](g)", "steps": [{"step": "H2(g) → H2*", "times": "53/10", "rev-vdW-DF2": [-0.05, 0.0, 5.8, 5.7, 5.7], "r²SCAN+rVV10": [-0.04, 0.0, 5.8, 5.7, 5.7], "optB88-vdW": [-0.06, 0.0, 5.8, 5.7, 5.7], "RPBE": [0.01, 0.01, 5.8, 5.7, 5.7]}, {"step": "H2* → 2 H*", "times": "53/10", "rev-vdW-DF2": [-0.34, 0.86, 1.5, 2.9, 3.9], "r²SCAN+rVV10": [-0.15, 0.84, 1.6, 3.0, 4.0], "optB88-vdW": [-0.44, 0.91, 0.9, 2.4, 3.4], "RPBE": [-0.33, 0.98, 0.2, 1.8, 3.0], "bonds_at_the_saddle": "H–H 1.11 Å", "log10_prefactor": 10.4}, {"step": "cyclo[C(CHC)CCCHCH]* + H* → cyclo[C(CHC)CCHCHCH]*", "times": "2.12", "rev-vdW-DF2": [-0.33, 1.2, 1.3, 3.5, 5.0], "r²SCAN+rVV10": [-0.39, 1.03, 3.1, 5.0, 6.3], "optB88-vdW": [-0.32, 1.41, -1.0, 1.6, 3.5], "RPBE": [-0.44, 1.19, 1.4, 3.6, 5.1], "bonds_at_the_saddle": "C–H 1.56 Å", "log10_prefactor": 14.0}, {"step": "cyclo[C(CHC)CCHCHCH]* + H* → cyclo[C(CHC)CHCHCHCH]*", "times": "2.12", "rev-vdW-DF2": [-0.42, 1.06, 1.2, 3.2, 4.6], "r²SCAN+rVV10": [-0.62, 0.9, 2.8, 4.5, 5.7], "optB88-vdW": [-0.33, 1.17, -0.1, 2.1, 3.7], "RPBE": [-0.41, 1.0, 1.8, 3.7, 5.0], "bonds_at_the_saddle": "C–H 1.25 Å", "log10_prefactor": 12.5}, {"step": "cyclo[C(CHC)CHCHCHCH]* + H* → cyclo[C(CHCH)CHCHCHCH]*", "times": "2.12", "rev-vdW-DF2": [-0.78, 0.22, 10.6, 10.9, 11.2], "r²SCAN+rVV10": [-0.87, 0.19, 10.9, 11.2, 11.4], "optB88-vdW": [-0.79, 0.28, 10.0, 10.4, 10.8], "RPBE": [-0.91, 0.33, 9.4, 10.0, 10.4], "bonds_at_the_saddle": "C–H 1.82 Å", "log10_prefactor": 12.9}, {"step": "cyclo[C(CHCH)CHCHCHCH]* + H* → cyclo[C(CHCH2)CHCHCHCH]*", "times": "2.12", "rev-vdW-DF2": [-0.7, 0.63, 6.4, 7.5, 8.3], "r²SCAN+rVV10": [-0.77, 0.48, 8.1, 8.9, 9.4], "optB88-vdW": [-0.63, 0.79, 4.8, 6.1, 7.1], "RPBE": [-0.6, 0.87, 3.9, 5.4, 6.5], "bonds_at_the_saddle": "C–H 1.59 Å", "log10_prefactor": 13.1}, {"step": "cyclo[C(CHCH2)CHCHCHCH]* + H* → cyclo[C(CHCH3)CHCHCHCH]*", "times": "2.12", "rev-vdW-DF2": [-0.49, 0.82, 4.8, 6.4, 7.5], "r²SCAN+rVV10": [-0.76, 0.69, 6.2, 7.5, 8.5], "optB88-vdW": [-0.41, 0.87, 4.3, 6.0, 7.2], "RPBE": [-0.48, 0.81, 4.9, 6.5, 7.6], "bonds_at_the_saddle": "C–H 1.92 Å", "log10_prefactor": 13.6}, {"step": "cyclo[C(CHCH3)CHCHCHCH]* → cyclo[C(CHCH3)CHCHCHCH](g)", "times": "2.12", "rev-vdW-DF2": [2.64, 2.64, -9.2, -4.4, -1.0], "r²SCAN+rVV10": [2.63, 2.63, -9.1, -4.3, -0.9], "optB88-vdW": [2.68, 2.68, -9.6, -4.7, -1.3], "RPBE": [1.41, 1.41, 3.9, 6.5, 8.2], "log10_prefactor": 18.9}]}]}, "competing_reactions": {"fastest_steps_of_each_reactant_and_ligand": {"Ru(EtCp)2*": [{"step": "Ru(EtCp)2* → Ru(EtCp)2(g)", "rev-vdW-DF2": [0.75, 0.75, 10.1, 11.3, 12.2], "r²SCAN+rVV10": [0.79, 0.79, 9.7, 11.0, 11.8], "optB88-vdW": [0.88, 0.88, 8.7, 10.2, 11.2], "RPBE": [-0.29, 0.0, 13.0, 13.1, 13.1], "log10_prefactor": 17.9}, {"step": "Ru(EtCp)2* → Ru(cyclo[C(CHCH3)CHCHCHCH])(EtCp)* + H*", "values": "as above"}, {"step": "Ru(EtCp)2* + H* → Ru(EtCp)* + EtCpH*", "note": "Its top isn't a converged saddle, but is held where a learned potential's was.", "rev-vdW-DF2": [-1.8, -10.3, -6.3, -3.5], "r²SCAN+rVV10": [-1.56, 2.4, -11.6, -7.4, -4.5], "optB88-vdW": [-1.84, 2.31, -10.6, -6.6, -3.8], "RPBE": [-1.22, 2.72, -15.0, -10.2, -6.9], "log10_prefactor": 13.7}], "Al(CH3)3*": [{"step": "Al(CH3)3* → Al(CH3)3(g)", "rev-vdW-DF2": [1.49, 1.49, 3.7, 6.3, 8.1], "r²SCAN+rVV10": [1.71, 1.71, 1.4, 4.4, 6.5], "optB88-vdW": [1.47, 1.47, 3.9, 6.5, 8.2], "RPBE": [0.55, 0.55, 13.0, 13.1, 13.1], "log10_prefactor": 19.4}, {"step": "Al(CH3)3* → Al(CH3)2* + CH3*", "values": "as above"}], "H2*": [{"step": "H2* → H2(g)", "values": "as above"}, {"step": "H2* → 2 H*", "values": "as above"}], "(EtCp)*": [{"step": "(EtCp)* → cyclo[C(CHCH3)CHCHCHCH]* + H*", "rev-vdW-DF2": [-0.32, 1.01, 3.4, 4.9, 6.0], "r²SCAN+rVV10": [-0.14, 1.04, 3.0, 4.6, 5.8], "optB88-vdW": [-0.37, 1.08, 2.5, 4.2, 5.4], "RPBE": [-0.14, 1.28, 0.4, 2.5, 4.0], "bonds_at_the_saddle": "C–H 1.58 Å", "log10_prefactor": 13.8}], "CH3*": [{"step": "CH3* → CH2* + H*", "values": "as above"}, {"step": "CH3* → CH3(g)", "rev-vdW-DF2": [2.35, 2.35, -8.4, -4.3, -1.4], "r²SCAN+rVV10": [2.12, 2.12, -5.9, -2.2, 0.3], "optB88-vdW": [2.38, 2.38, -8.7, -4.5, -1.6], "RPBE": [2.03, 2.03, -5.0, -1.5, 1.0], "log10_prefactor": 16.4}]}, "the_precursor_alone": {"about": "One dose and purge of the precursor on the clean face at 400 °C, in rev-vdW-DF2's simulation.", "gases_given_off_less_taken_up_per_nm2": {"H2(g)": 0.024, "C2H2(g)": 0.007, "Ru(EtCp)2(g)": -0.0055}, "left_on_each_nm2": {}, "one_of_its_routes": "Ru(EtCp)2(g) → Ru(s) + 2 cyclo[CCCHCHCH]* + 2 C2H2(g) + 4 H2(g)", "steps": [{"step": "Ru(EtCp)2(g) → Ru(EtCp)2*", "values": "as above"}, {"step": "Ru(EtCp)2* → Ru(cyclo[C(CHCH3)CHCHCHCH])(EtCp)* + H*", "values": "as above"}, {"step": "Ru(cyclo[C(CHCH3)CHCHCHCH])(EtCp)* → Ru(EtCp)* + cyclo[C(CHCH3)CHCHCHCH]*", "values": "as above"}, {"step": "Ru(EtCp)* → Ru(cyclo[C(CHCH3)CHCHCHCH])* + H*", "values": "as above"}, {"step": "Ru(cyclo[C(CHCH3)CHCHCHCH])* → Ru* + cyclo[C(CHCH3)CHCHCHCH]*", "values": "as above"}, {"step": "cyclo[C(CHCH3)CHCHCHCH]* → cyclo[C(CHCH2)CHCHCHCH]* + H*", "times": "2", "values": "as above"}, {"step": "cyclo[C(CHCH2)CHCHCHCH]* → cyclo[C(CHCH)CHCHCHCH]* + H*", "times": "2", "values": "as above"}, {"step": "cyclo[C(CHCH)CHCHCHCH]* → cyclo[C(CHC)CHCHCHCH]* + H*", "times": "2", "values": "as above"}, {"step": "cyclo[C(CHC)CHCHCHCH]* → cyclo[C(CHC)CCHCHCH]* + H*", "times": "2", "values": "as above"}, {"step": "cyclo[C(CHC)CCHCHCH]* → cyclo[CCCHCHCH]* + CHC*", "times": "2", "rev-vdW-DF2": [0.14, 1.32, -0.2, 2.2, 3.9], "r²SCAN+rVV10": [0.14, 1.21, 1.0, 3.2, 4.7], "optB88-vdW": [0.12, 1.36, -0.7, 1.8, 3.5], "RPBE": [0.11, 1.47, -1.8, 0.8, 2.7], "bonds_at_the_saddle": "C–C 2.10 Å", "log10_prefactor": 13.8}, {"step": "CHC* + H* → C2H2*", "times": "2", "rev-vdW-DF2": [-0.5, 0.52, 7.7, 8.7, 9.4], "r²SCAN+rVV10": [-0.53, 0.35, 9.5, 10.1, 10.6], "optB88-vdW": [-0.55, 0.61, 6.7, 7.8, 8.6], "RPBE": [-0.64, 0.63, 6.5, 7.7, 8.5], "bonds_at_the_saddle": "C–H 1.79 Å", "log10_prefactor": 13.2}, {"step": "C2H2* → C2H2(g)", "times": "2", "rev-vdW-DF2": [1.75, 1.75, -1.6, 1.5, 3.7], "r²SCAN+rVV10": [1.64, 1.64, -0.4, 2.5, 4.6], "optB88-vdW": [1.84, 1.84, -2.5, 0.8, 3.1], "RPBE": [1.39, 1.39, 2.2, 4.7, 6.4], "log10_prefactor": 17.0}, {"step": "2 H* → H2*", "times": "4", "values": "as above"}, {"step": "H2* → H2(g)", "times": "4", "values": "as above"}, {"step": "Ru* → Ru(s)", "values": "as above"}]}, "by_thermodynamics": {"about": "Each reactant's most favourable overall reaction by itself or with the film, whatever its rate, among the calculated solids and this network's gases, by rev-vdW-DF2's free energy at 300 °C.", "Ru(EtCp)2": {"reaction": "Ru(EtCp)2(g) → Ru(s) + 19/2 C(s) + 9/2 CH4(g)", "electronic energy, and free energy at 200, 300 and 400 °C with each gas at 1 bar, in eV": {"rev-vdW-DF2": [-4.77, -7.06, -7.48, -7.89], "r²SCAN+rVV10": [-4.83, -7.13, -7.55, -7.95], "optB88-vdW": [-4.96, -7.26, -7.68, -8.08], "RPBE": [-3.83, -6.12, -6.54, -6.95]}, "agreement": "The functionals agree on the sign at 300 °C, where they differ by up to 1.14 eV, or 16% of its mean size."}, "Al(CH3)3": {"reaction": "2 RuAl(s) + Al(CH3)3(g) → Ru2Al3(s) + 3/4 C(s) + 9/4 CH4(g)", "electronic energy, and free energy at 200, 300 and 400 °C with each gas at 1 bar, in eV": {"rev-vdW-DF2": [-2.11, -2.4, -2.47, -2.52], "r²SCAN+rVV10": [-2.29, -2.58, -2.64, -2.7], "optB88-vdW": [-1.95, -2.24, -2.3, -2.36], "RPBE": [-1.98, -2.27, -2.34, -2.4]}, "agreement": "The functionals agree on the sign at 300 °C, where they differ by up to 0.34 eV, or 14% of its mean size."}, "H2": "none"}, "decomposition_in_the_gas": {"method": "Single points in Gaussian bases in our DFT code, on PBE0-D3(BJ) structures, for the single steps that a search with the learned potential OrbMol-v2 found likeliest. Saddles have transition-state theory's rates, and bonds that break without one a ceiling, from rejoining at every collision. The rates are for 10 Pa of the vapour in 100 Pa of N2, and are forward ones alone, so less is lost where the products rejoin. Surfaces, chains and routes of several steps aren't counted, and can be far faster. Against 5 measured rates of silanes' and aluminium alkyls' eliminations at high pressure, the rates were off by a mean factor of 18.1 in ωB97M-V, 19.8 in PBE0-D3(BJ) and 86.0 in r²SCAN-D4. As free-energy barriers, in ωB97M-V, 8 differences between them of over 0.2 eV (0.68 on average) were 29% off, and 100% had the right sign. So ωB97M-V missed our pass mark (tenfold, with differences under 50% off and 85% right in sign). No transition metal's rate was checked, nor the slowing at low pressure. These rates aren't in the simulation.", "Ru(EtCp)2": {"fastest_at_400_°C": "Ru(EtCp)2 → Ru(cyclo[C(CH2)CHCHCHCH])(EtCp) + CH3", "log10 of a ceiling on the calculated channels' forward rate per second at 200, 300 and 400 °C": {"ωB97M-V": [-18.3, -11.7, -7.0], "PBE0-D3(BJ)": [-16.8, -10.4, -5.9], "r²SCAN-D4": [-13.3, -7.5, -3.5], "ωB97M(2)": [-18.6, -11.9, -7.2], "CCSD(T)": [-17.8, -11.2, -6.6]}}, "Al(CH3)3": {"fastest_at_400_°C": "Al(CH3)3 → Al(CH3)2 + CH3", "log10 of a ceiling on the calculated channels' forward rate per second at 200, 300 and 400 °C": {"ωB97M-V": [-21.6, -14.8, -9.9], "PBE0-D3(BJ)": [-18.9, -12.6, -8.1], "r²SCAN-D4": [-17.6, -11.4, -7.1], "ωB97M(2)": [-21.1, -14.3, -9.6], "CCSD(T)": [-20.3, -13.7, -9.0]}}, "H2": {"fastest_at_400_°C": "H2 → 2 H", "log10 of a ceiling on the calculated channels' forward rate per second at 200, 300 and 400 °C": {"ωB97M-V": [-39.8, -31.6, -25.8], "PBE0-D3(BJ)": [-38.0, -30.1, -24.5], "r²SCAN-D4": [-39.4, -31.3, -25.6], "ωB97M(2)": [-39.8, -31.6, -25.8], "CCSD(T)": [-40.2, -31.9, -26.1]}}}}, "simulated_growth": {"about": "Simulated every 25 °C. Growth is the metal's atoms a nm² in the last cycle, and counts from 0.15. It's unlimited, as in chemical vapour deposition, if it's over 30 or if a dose of the precursor by itself still deposits over a quarter as much after 200 to 1,900 s of it, on the shared steps, which lack any traps or routes that this cycle's add. That deposit may then still be changing, by tenfold or more. What one reactant deposits otherwise is named at about that share, and etching is a net loss of the metal. Such rates assume an endless supply of gas. Self-limited growth needn't be saturated, since the cycle may clear the residues that stop a reactant by itself. A window is where growth is self-limited, the metal's share of the deposit is within 9 at.% of the film's, the precursor doesn't go on depositing with its residues, and no foreign solid is named. One is named only if it's favoured at the end of every dose (in unlimited growth, of the precursor's), among the elements and the incomplete set of compounds, nearly all binary, that were calculated. The face also has to hold over one atom a nm² of each of its foreign elements, even if only in whole ligands, so a solid may be favoured within a window too. Of several, the one that gains most for each of its atoms is named, though another may be more stable. All four functionals put every checked deposition from a halide, a carbonyl or RuO4 too far uphill, by about half of its enthalpy's mean size, so a lack of growth, or etching, may be false even where they agree.", "doubt": "Its outcome depends on steps whose tops weren't found. The precursor's carbon has no sink in the model's main runs, so any that stays shuts the face, and limits the growth by assumption. A lack of deposition by the precursor alone, or a window's upper end, is therefore no sign that it's stable. In the other limit, if its carbon can also become graphite with no barrier, which may be too easy, the precursor alone still stops up to 650 °C in rev-vdW-DF2. Other residues, or fragments that don't reach bare C, can still shut the face, so that is no sign of stability either.", "rev-vdW-DF2": {"outcomes": {"50 °C": "no growth of RuAl", "75 to 325 °C": "no growth of RuAl, with solid C favoured", "350 to 375 °C": "no growth of RuAl, with solid C favoured; the co-reactant by itself, from the clean face, goes on depositing its own metal", "400 to 575 °C": "the cycles deposit an excess of the co-reactant's metal, with solid C favoured; the co-reactant by itself, from the clean face, goes on depositing its own metal", "600 to 650 °C": "the cycles deposit an excess of the co-reactant's metal; the co-reactant by itself, from the clean face, goes on depositing its own metal"}, "°C": [100, 150, 200, 250, 300, 350, 400], "Ru in a cycle": [0, 0, 0, 0, 0, 0, 0], "Al in a cycle": [0, 0, 0.0092, 0, 0.024, 0.16, 3.0], "Ru from the precursor alone, with no sink for its carbon": [0, 0, 0, 0, 0, 0, 0], "Ru from the precursor alone, if its residues can form solids, and its carbon graphite, with no barrier": [0, 0, 0, 0, 0, 0, 0], "atoms from Al(CH3)3 alone, in one dose after a long exposure of the clean face": [0, 0, 0.0089, 0, 0.0091, 0.36, 3.6], "still_changing_in_the_last_cycle": "225 and 325 to 375 °C", "C left in broken ligands by its first dose": [0, 0, 0.0052, 0.012, 0.024, 0.041, 0.061], "at_375_°C_where_the_cycles_give_no_growth": {"left_on_each_nm2": {"Al*": 8.4, "cyclo[CCCHCHCH]*": 2.4}, "most_limiting_step": "The face is still slowly filling with C, of which the doses remove less than they bring."}}, "r²SCAN+rVV10": {"outcomes": {"50 to 75 °C": "no growth of RuAl", "100 to 250 °C": "no growth of RuAl, with solid C favoured", "275 to 300 °C": "no growth of RuAl, with solid C favoured; the co-reactant by itself, from the clean face, goes on depositing its own metal", "325 to 350 °C": "the cycles deposit an excess of the co-reactant's metal, with solid C favoured; the co-reactant by itself, from the clean face, goes on depositing its own metal", "375 °C": "the cycles deposit an excess of the co-reactant's metal, with solid Al4C3 favoured; the co-reactant by itself, from the clean face, goes on depositing its own metal", "400 to 575 °C": "the cycles deposit an excess of the co-reactant's metal, with solid C favoured; the co-reactant by itself, from the clean face, goes on depositing its own metal", "600 to 650 °C": "the cycles deposit an excess of the co-reactant's metal; the co-reactant by itself, from the clean face, goes on depositing its own metal"}, "°C": [100, 150, 200, 250, 300, 350, 400], "Ru in a cycle": [0, 0, 0, 0, 0, 0, 0], "Al in a cycle": [0, 0, 0.0052, 0.017, 0.78, 8.6, 67], "Ru from the precursor alone, with no sink for its carbon": [0, 0, 0, 0, 0, 0, 0], "Ru from the precursor alone, if its residues can form solids, and its carbon graphite, with no barrier": [0, 0, 0, 0, 0, 0, 0], "atoms from Al(CH3)3 alone, in one dose after a long exposure of the clean face": [0, 0, 0.0057, 0.041, 0.77, 8.5, 64], "still_changing_in_the_last_cycle": "250 °C", "C left in broken ligands by its first dose": [0, 0, 0, 0.0074, 0.023, 0.042, 0.064], "at_300_°C_where_the_cycles_give_no_growth": {"left_on_each_nm2": {"Al*": 5.9, "cyclo[CCCHCHCH]*": 0.23, "CH3*": 0.2}, "most_limiting_step": "The face is still slowly filling with C, of which the doses remove less than they bring."}}, "optB88-vdW": {"outcomes": {"50 to 75 °C": "no growth of RuAl", "100 to 325 °C": "no growth of RuAl, with solid C favoured", "350 to 375 °C": "no growth of RuAl, with solid C favoured; the co-reactant by itself, from the clean face, goes on depositing its own metal", "400 to 550 °C": "the cycles deposit an excess of the co-reactant's metal, with solid C favoured; the co-reactant by itself, from the clean face, goes on depositing its own metal", "575 to 650 °C": "the cycles deposit an excess of the co-reactant's metal; the co-reactant by itself, from the clean face, goes on depositing its own metal"}, "°C": [100, 150, 200, 250, 300, 350, 400], "Ru in a cycle": [0, 0, 0, 0, 0, 0, 0], "Al in a cycle": [0, 0, 0.0087, 0, 0.03, 0.22, 2.5], "Ru from the precursor alone, with no sink for its carbon": [0, 0, 0, 0, 0, 0, 0], "Ru from the precursor alone, if its residues can form solids, and its carbon graphite, with no barrier": [0, 0, 0, 0, 0, 0, 0], "atoms from Al(CH3)3 alone, in one dose after a long exposure of the clean face": [0, 0, 0.0087, 0, 0.0086, 0.28, 2.8], "still_changing_in_the_last_cycle": "350 °C", "C left in broken ligands by its first dose": [0, 0.0071, 0.016, 0.034, 0.063, 0.1, 0.13], "at_375_°C_where_the_cycles_give_no_growth": {"left_on_each_nm2": {"Al*": 9.3, "cyclo[CCCHCHCH]*": 0.82}, "most_limiting_step": "The face is still slowly filling with C, of which the doses remove less than they bring."}}, "RPBE": {"outcomes": {"50 to 125 °C": "no growth of RuAl", "150 to 250 °C": "no growth of RuAl, with solid C favoured", "275 to 375 °C": "no growth of RuAl", "400 to 600 °C": "no growth of RuAl; the co-reactant by itself, from the clean face, goes on depositing its own metal", "625 to 650 °C": "the cycles deposit an excess of the co-reactant's metal; the co-reactant by itself, from the clean face, goes on depositing its own metal"}, "°C": [100, 150, 200, 250, 300, 350, 400], "Ru in a cycle": [0, 0, 0, 0, 0, 0, 0], "Al in a cycle": [0, 0, 0, 0.025, 0.054, 0.089, 0.12], "Ru from the precursor alone, with no sink for its carbon": [0, 0, 0, 0, 0, 0, 0], "Ru from the precursor alone, if its residues can form solids, and its carbon graphite, with no barrier": [0, 0, 0, 0, 0, 0, 0], "atoms from Al(CH3)3 alone, in one dose after a long exposure of the clean face": [0, 0, 0, 0.021, 0.059, 0.11, 0.18], "still_changing_in_the_last_cycle": "325 to 475 °C", "C left in broken ligands by its first dose": [0, 0, 0, 0, 0, 0, 0], "at_400_°C_where_the_cycles_give_no_growth": {"left_on_each_nm2": {"Al*": 4.2}}}, "rev-vdW-DF2, if every adsorbate crowds every other": {"50 °C": "no growth of RuAl", "75 to 325 °C": "no growth of RuAl, with solid C favoured", "350 to 375 °C": "no growth of RuAl, with solid C favoured; the co-reactant by itself, from the clean face, goes on depositing its own metal", "400 to 550 °C": "the cycles deposit an excess of the co-reactant's metal, with solid C favoured; the co-reactant by itself, from the clean face, goes on depositing its own metal", "575 to 650 °C": "the cycles deposit an excess of the co-reactant's metal; the co-reactant by itself, from the clean face, goes on depositing its own metal"}}, "one_simulated_cycle": {"about": "Cycle 100 of rev-vdW-DF2's simulation at 400 °C, on each nm². Only the largest amounts are given.", "doses": [{"dose": "Ru(EtCp)2", "gases_given_off_less_taken_up": {}, "left_after_its_purge": {"Al*": 8.5, "cyclo[CCCHCHCH]*": 3.2}, "change_in_solids": {}}, {"dose": "Al(CH3)3", "gases_given_off_less_taken_up": {"CH3(g)": 11, "Al(CH3)3(g)": -5.6, "AlH(CH3)2(g)": 2.5}, "left_after_its_purge": {"Al*": 8.5, "cyclo[CCCHCHCH]*": 2.9, "cyclo[C(CHC)CCCHCH]*": 0.31, "C2*": 0.11}, "change_in_solids": {"Al(s)": 3.0}}, {"dose": "H2", "gases_given_off_less_taken_up": {"H2(g)": -0.43, "C2H2(g)": 0.4, "C2H4(g)": 0.012}, "left_after_its_purge": {"Al*": 8.5, "cyclo[CCCHCHCH]*": 3.2}, "change_in_solids": {}}], "atoms_still_piling_up_in_each_cycle": {"C": 0.016, "H": 0.0098}}, "simulated_window_up_to_400_°C": {"rev-vdW-DF2": "none", "r²SCAN+rVV10": "none", "optB88-vdW": "none", "RPBE": "none", "agreement": "No functional has one.", "rev-vdW-DF2, if every adsorbate crowds every other": "none", "rev-vdW-DF2, if the steps whose tops weren't found have no barrier": "none"}}